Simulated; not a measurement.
{"formula": "AgMn(PO4)2", "space_group": "P-1", "property": "relaxed structure and formation energy", "method": {"name": "r²SCAN+U (U = 1.7 eV on Mn)", "program": "dft", "known_error": "On oxides and halides with a U in our tests, it missed measured formation enthalpies by 0.03 eV per atom and volumes by 1% on average. Its competing phases and elements may have used any of our builds. Put on one zero, their energies agreed within 0.13 meV per atom in nine of ten, but about one magnetic run in fifty ended in another state."}, "notes": ["A learned potential took the relaxation's first steps, and DFT finished it. No distortion of lower symmetry was looked for, except any that an order of spins or orbitals brings, so the crystal may be unstable against one.", "The hull is built from a list of measured and predicted phases of these elements, in the same method. Most of those were relaxed by a learned potential and then loosely by DFT, which in a few left the potential's cell as it was.", "The energies of the metals with a U, and of O₂, F₂ and Cl₂, each have a shift that is fitted to measured formation enthalpies.", "A label such as O1 counts that element's sites, in the structure's order.", "The formation energy is relative to fcc Ag, Mn's fitted energy, black P (measured enthalpies usually start from red P or else from white P, which lies higher) and O₂'s fitted energy.", "Our list of phases has no other structure of this formula, so none was compared.", "r²SCAN+U can choose the wrong magnetic order, or give one to a crystal that really has none."], "caution": "Some of these results are doubtful; see the notes after them.", "structure": {"cell": {"a": 4.697, "b": 4.725, "c": 7.883, "alpha": 83.02, "beta": 83.57, "gamma": 60.62}, "sites": [["Ag", "1a", 0, 0, 0], ["Mn", "1h", 0.5, 0.5, 0.5], ["P", "2i", 0.1895, 0.1958, 0.2987], ["O", "2i", 0.1413, 0.5251, 0.6412], ["O", "2i", 0.2166, 0.8607, 0.3577], ["O", "2i", 0.2184, 0.2202, 0.1018], ["O", "2i", 0.4762, 0.2229, 0.3563]], "relaxed_in": "r²SCAN+U (U = 1.7 eV on Mn)", "before_relaxation": {"source": "a calculated one from the Alexandria database", "space_group": "R-3", "cell": {"a": 4.714, "c": 22.274}, "sites": [["Ag", "3a", 0, 0, 0], ["Mn", "3b", 0, 0, 0.5], ["P", "6c", 0, 0, 0.2401], ["O", "6c", 0, 0, 0.3099], ["O", "18f", 0.0079, 0.369, 0.8851]]}}, "values": {"formation_energy_eV_per_atom": -1.864, "energy_above_hull_meV_per_atom": 72, "band_gap_eV": 0.07, "gap_is_direct": false, "least_direct_gap_eV": 0.12, "density_g_per_cm3": 3.88, "volume_Å3_per_atom": 12.59, "magnetic_order": "ferrimagnetic", "kind_of_order_is_decided_in_this_method": true, "net_moment_μB_per_formula_unit": 2.0, "dimensions_of_bonding": 3, "is_polar": false, "nearest_neighbours_Å": {"P–O": 1.53, "Mn–O": 1.87, "Ag–O": 2.05}, "neighbours": {"Ag": "2 O at 2.05 Å (180° apart) [2 more O at 2.99 Å]", "Mn": "6 O (2 at 1.87, 2 at 1.88 and 2 at 1.89 Å) [MnO₆ octahedron]", "P": "4 O (2 at 1.53 and 2 at 1.54 Å)", "O1, O2 and O4": "1 P at 1.53 to 1.54 Å and 1 Mn at 1.87 to 1.89 Å (P–O–Mn 133 to 135°)", "O3": "1 P at 1.54 Å and 1 Ag at 2.05 Å (P–O–Ag 113°)"}, "lowest_mixture_of_other_formulas": [{"formula": "AgMnP2O7", "space_group": "P2_1/c", "share_of_atoms": 0.917, "formation_energy_eV_per_atom": -2.113, "structure_is_by_analogy": true}, {"formula": "O2", "share_of_atoms": 0.083}], "energy_above_that_mixture_meV_per_atom": 72}, "notes_on_the_results": {"notes": ["The crystal's relaxation moved far from the starting structure.", "The crystal's relaxation began in space group R-3 with 12 atoms in the primitive cell, and didn't keep that symmetry.", "Through its 6 O, Mn shares corners with 6 P. Through its 4 O, P shares corners with 3 Mn. That count leaves out Ag.", "The starting structure's symmetry leaves electrons in a partly filled degenerate level, so strains that split it were tried too, and led to this state.", "Occupations of the d shells' natural orbitals, out of 1 for each spin, with U = 1.7 eV on Mn: Mn, majority 0.99 × 2, 0.98, 0.46 × 2 and minority 0.31, 0.30, 0.14, 0.12, 0.11.", "The electrons with a U may settle in several states, and this is the lowest that a search found in this cell.", "The band gap is indirect, from a point near k = (0.37, 0.59, −0.04) to the zone-boundary point k = (0.5, 0.5, 0.5). Both edges of the gap belong to the majority spin. The least direct gap within one spin lies at a point near k = (0.55, 0.37, −0.31). Here k is in the reciprocal axes of the conventional cell.", "The crystal has moments on Ag, which has no U, and in our tests on such compounds so narrow a gap in r²SCAN+U was typically a seventh of HSE06's."]}, "run_times": {"relaxation_and_ground_state": ["The learned potential PET-OMat, first guess at the structure, which DFT may not use (12 atoms): 8 s on 4 vCPUs (Intel Xeon).", "r²SCAN+U single point, 26 runs (12 atoms): from 6 s to 21 s (both of those: 64 k-points, spin-polarised) on 4 vCPUs (AMD EPYC), summing to 6.2 min.", "r²SCAN+U single point, 62 runs: from 7 s (12 atoms, 196 k-points, light settings) to 1.8 min (24 atoms, 432 k-points, spin-polarised) on 16 vCPUs (AMD EPYC), summing to 23 min.", "r²SCAN+U search for the lowest filling of the orbitals, 3 runs (12 atoms, spin-polarised, light settings): from 10 s to 17 s (both of those: 18 k-points) on 4 vCPUs (AMD EPYC), summing to 40 s.", "r²SCAN+U relaxation, 17 runs (spin-polarised): from 15 s (12 atoms, 320 k-points, 6 steps) to 81 s (12 atoms, 320 k-points, 16 steps) on 16 vCPUs (AMD EPYC), summing to 9.9 min.", "r²SCAN+U single point with band energies, 3 runs (12 atoms, 660 k-points, spin-polarised): from 26 s (bands at 30 k-points) to 61 s (bands at 723 k-points) on 16 vCPUs (AMD EPYC), summing to 2.1 min.", "Together these used 9.8 vCPU-hours."]}}